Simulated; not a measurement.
{"formula": "PtSe2", "space_group": "P-3m1", "property": "a U for most anions' p and metals' d shells, and the gap", "method": {"name": "ACBN0, starting from the crystal as relaxed in r²SCAN", "program": "Octopus 16.4; Quantum ESPRESSO 7.5", "run_in": "PBEsol+U by ACBN0", "as_run": ["Octopus calculated a U, less its J, for each shell below, from its own orbitals and occupations by ACBN0, self-consistently in PBEsol, without spin or spin–orbit coupling and with no atom moved."], "by_quantity": ["band gap: PBEsol with ACBN0's U's"], "in_general": "ACBN0 gives most anions' p shells and most metals' filled or filling d shells a U, from their Hartree–Fock energy, self-consistently in PBEsol without spin–orbit coupling. Its orbitals aren't orthogonalised, which can change gaps by 1 eV. A magnet starts from its ground state's order, and its orbitals' states aren't searched. On 67 crystals, four magnetic, our tests missed measured gaps by 0.5 eV on average, and by up to 2.4. Octopus calculates the U's and the bands, and Quantum ESPRESSO checks the gap with the same U's. Our own scripts read the gaps from them."}, "notes": ["Octopus calculated a U, less its J, for each shell below, from its own orbitals and occupations by ACBN0, self-consistently in PBEsol, without spin or spin–orbit coupling and with no atom moved.", "Hubbard U: Pt 5d 4.65 and Se 4p 2.46 eV. No other shell gets one. A state counts towards a U by its share on that shell, so the U is smaller, often by half, where the shell's band mixes with another.", "The band edges were sought on the k-mesh, and at the ground state's own edges and nearest valleys."], "values": {"band_gap_by_ACBN0_in_eV": 0.22, "mean_U_of_the_most_electronegative_anion's_p_shell_by_ACBN0_in_eV": 2.5}, "structure": {"cell": {"a": 3.717, "c": 5.831}, "sites": [["Pt", "1a", 0, 0, 0], ["Se", "2d", "1/3", "2/3", 0.2249]], "relaxed_in": "r²SCAN", "starting_structure": "a measured one from the Crystallography Open Database"}, "notes_on_the_results": {"notes": ["Band gap: those U's give 0.22 eV (Quantum ESPRESSO, which checks it, gives 0.21 eV). It is indirect, and the least direct one is 0.58 eV. In plain PBEsol, on the same structure, the gap is 0.30 eV."]}, "run_times": {"this_calculation": ["Octopus, PBEsol ACBN0 self-consistent DFT+U ground state with a second run without U (3 atoms, 4×4×4 k-mesh, 22×22×34 real-space grid): 1.7 min on 16 vCPUs (Intel Xeon)."]}}